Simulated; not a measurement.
{"fragment": "CH2CHCCH", "formula": "C4H4", "face": "β-Mo₂N(001)", "about": "Part of a network of reactions for the thermal atomic layer deposition of Mo2N on itself. The slab was cut from the crystal at rev-vdW-DF2's lattice (a = 4.244, c = 7.987 Å), and is 10.3 Å thick, with its lowest 67% of atoms held and Mo and N outermost. In rev-vdW-DF2 it had the lowest surface energy of 12 endings with the film's own formula, of 8 low-index faces that aren't polar, each in its smallest cell. In rev-vdW-DF2's tests of this slab with Cl, CO and an adatom, a finer k-mesh than the energies' moved an energy of adsorption by up to 0.03 eV (1.3%), a wider cell (where the site was the same) by 0.01 eV (0.4%), and more held layers by 0.01 eV (0.6%), where the percentages are of those energies' mean size. In rev-vdW-DF2 3.5% of the bulk crystal's phonon modes are imaginary, down to 125i cm⁻¹, so it may distort, though this slab didn't. By that functional's static energies this ending would take up more N wherever the film is stable, so a lone fragment here binds to a face that would probably be partly covered. Vibrations are taken on a rigid slab, so by the reduced mass the stretch of a bond to one of its N, other than H's, can be a quarter or more too low. The film is taken to be this form of the crystal, though it may grow in another, or be amorphous.", "method": "Plane-wave PAW DFT. rev-vdW-DF2 made the structures and vibrations, from starts that learned potentials proposed, and r²SCAN+rVV10, optB88-vdW and RPBE are single points on those structures. optB88-vdW is close kin to rev-vdW-DF2, so their agreement shows little, and RPBE has no dispersion, so it binds large fragments too weakly. A star marks what is adsorbed. Each fragment is alone in its cell on a clean face, where a film that grows is crowded and rough. Energies are electronic, with no zero-point energy unless they say so. The slab is Mo72N36, with its lowest 72 atoms held, in a cell of 1.08 nm² by 25 Å, with a dipole correction. Its k-mesh is 2×2 shifted for structures and 3×3 shifted for energies, which are extrapolated from a Gaussian smearing of 0.2 eV. Each energy had a search for lower electronic states. rev-vdW-DF2's also tested for a magnet, and the other methods have spin only where it found one. Free molecules and solids were relaxed in rev-vdW-DF2 too, in cells and meshes of their own, and each method has one cutoff for them and the slab. Atoms count as bonded within 1.22 times the sum of their covalent radii plus 0.1 Å, and hollows of different stacking aren't told apart. Wavenumbers are with the slab held still, so by the reduced mass the stretch of a bond to one of its atoms is too low, by up to about half where that atom is much the lighter.", "search": "The learned potential PET-MAD relaxed 112 starts, which were made by docking it at random sites. It then tried 64 changes to the lowest. Another learned potential relaxed 144 more starts. DFT relaxed 4 of the proposed structures.", "known_errors": ["Against 9 binding energies of H, O and small molecules on Ru, Rh and Ir, derived from measurements, the mean absolute error was 0.33 eV (29% of the mean size) in rev-vdW-DF2, 0.49 (43%) in r²SCAN+rVV10, 0.33 (29%) in optB88-vdW and 0.29 (25%) in RPBE. In rev-vdW-DF2, all of them were too strong. RPBE's error is mostly that of NH₃ and two alkanes, which it binds too weakly or not at all. In rev-vdW-DF2, 7 differences between them of over 0.2 eV (0.61 on average) were 25% off, and 100% had the right sign. So rev-vdW-DF2 missed our pass mark (0.2 eV and 25%, with differences under 50% off and 85% right in sign). Trends between faces are barely tested. No measured case had a halogen, a precursor or a large ligand, or was on Mo or a compound.", "A random 75 early fragments were searched again, about three times as hard and from another seed. In rev-vdW-DF2 that found a state over 0.1 eV lower (3% of a mean formation energy) in 6 of them, by at most 0.8 eV. The larger ones among them had had about 50 to 65 starts on PET-MAD, where later ones have 112."], "first_starts_that_became_something_else_on_PET-MAD": {"CH2CCCH* + H*": 1, "CH2CHCC* + H*": 1}, "adsorption_energy_eV": {"reaction": "CH2CHCCH(g) → CH2CHCCH*", "rev-vdW-DF2": -3.65, "r²SCAN+rVV10": -3.97, "optB88-vdW": -3.5, "RPBE": -2.21, "range": "1.76 eV, 53% of their mean size (0.47 eV without RPBE)", "signs": "agree"}, "formation_energy_eV": {"reaction": "4 CH4(g) → CH2CHCCH* + 6 H2(g)", "rev-vdW-DF2": 3.25, "r²SCAN+rVV10": 3.66, "optB88-vdW": 3.3, "RPBE": 4.91, "range": "1.66 eV, 44% of their mean size (0.41 eV without RPBE)", "signs": "agree"}, "desorption": {"about": "Whole, by detailed balance with an ideal gas, assuming that every collision sticks with no barrier, on 15 sites a nm². It may react sooner. The adsorbate's atoms vibrate harmonically on a rigid slab, with imaginary modes and those under 50 cm⁻¹ raised to that, which understates the entropy of what is loosely bound.", "°C": [200, 300, 400], "rev-vdW-DF2_zero_point_change_on_adsorbing_eV": 0.01, "free_energy_of_adsorption_at_10_Pa_eV": {"rev-vdW-DF2": [-2.22, -1.92, -1.62], "r²SCAN+rVV10": [-2.55, -2.24, -1.94], "optB88-vdW": [-2.07, -1.77, -1.47], "RPBE": [-0.78, -0.48, -0.18]}, "log10_rate_constant_per_s": {"rev-vdW-DF2": [-19.6, -12.8, -8.1], "r²SCAN+rVV10": [-23.1, -15.7, -10.6], "optB88-vdW": [-18.0, -11.6, -7.0], "RPBE": [-4.3, -0.2, 2.6], "range": [18.8, 15.5, 13.2], "range_without_RPBE": [5.1, 4.1, 3.6]}}, "in_rev-vdW-DF2": {"bonded": "C to 2 Mo (×3); C to 1 Mo", "bonds_to_the_slab_Å": {"C1–Mo(s)": [2.12, 2.24], "C3–Mo(s)": [2.17, 2.31], "C4–Mo(s)": [2.23], "C6–Mo(s)": [2.37, 2.65]}, "own_bonds_Å": {"C1–H2": 1.11, "C1–C3": 1.45, "C3–C4": 1.44, "C4–H5": 1.1, "C4–C6": 1.45, "C6–H7": 1.11, "C6–H8": 1.09}, "bader_charge_e": -1.29, "bader_charges_e": {"C1": -0.55, "H2": 0.02, "C3": -0.41, "C4": -0.14, "H5": 0.03, "C6": -0.27, "H7": -0.0, "H8": 0.02}, "work_function_eV": {"clean": 4.15, "with_it": 4.11}, "d_band_centre_of_the_bonded_atoms_when_clean_eV": -0.31, "largest_move_of_a_slab_atom_Å": 0.3, "wavenumbers_cm-1": "159 193 280 313 361 378 405 471 492 586 735 851 924 934 1001 1106 1130 1232 1353 1392 2782 2857 2964 3055", "poses_and_their_eV_above_it_on_the_structures_mesh": [["C to 2 Mo (×3); C to 1 Mo", 0.0], ["C to 2 Mo (×2); C to 1 Mo (×2)", 0.03]], "structure_Å": "C1 0.00 0.00 1.24; H2 0.62 -0.23 2.13; C3 -1.45 -0.08 1.29; C4 -2.09 -1.19 1.94; H5 -1.43 -1.86 2.50; C6 -3.45 -1.68 1.78; H7 -4.28 -0.95 1.86; H8 -3.64 -2.61 2.33; Mo(s) 0.78 1.30 -0.25; Mo(s) 0.72 -1.54 -0.22; Mo(s) -2.24 -1.61 -0.25; Mo(s) -2.08 1.35 -0.21; Mo(s) -5.13 -1.67 -0.26"}, "doubts": ["Some of these results are doubtful; see the notes after them."], "notes_on_the_results": {"doubts": ["It had the program's warning on its electronic state: density in vacuum."]}, "run_times": ["a search for a fragment's poses with the learned potential PET-MAD (116 atoms): 689 s on 16 vCPUs (Intel Xeon).", "relaxations with a learned potential, and not DFT (116 atoms): 24 s on one shared H100.", "rev-vdW-DF2 relaxation of a slab, 5 runs (108 to 116 atoms): 56 to 272 s each on 16 vCPUs (AMD EPYC).", "rev-vdW-DF2 single point on a slab, with a search for lower electronic states, 4 runs (108 to 116 atoms): 35 to 496 s each on 16 vCPUs (AMD EPYC, Intel Xeon).", "r²SCAN+rVV10 single point on a slab, with a search for lower electronic states, 2 runs (108 to 116 atoms): 332 to 462 s each on 16 vCPUs (Intel Xeon).", "optB88-vdW single point on a slab, with a search for lower electronic states, 2 runs (108 to 116 atoms): 247 to 277 s each on 16 vCPUs (Intel Xeon).", "RPBE single point on a slab, with a search for lower electronic states, 2 runs (108 to 116 atoms): 65 to 180 s each on 16 vCPUs (AMD EPYC, Intel Xeon).", "rev-vdW-DF2 force constants of an adsorbate by finite differences in the DFT code, 2 runs (116 atoms): 799 to 3,353 s each on 16 vCPUs (Intel Xeon)."]}